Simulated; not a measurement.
{"formula": "BaSrCa14", "space_group": "Amm2", "property": "electric field gradients and quadrupole couplings", "method": {"name": "r²SCAN", "program": "dft", "known_error": "In our tests on 74 crystals, none a known magnet or with a U, 83 quadrupole couplings lay typically 10% from the measured ones, but small ones can be far off, and in four salts with nearly degenerate d orbitals Fe's Mössbauer splittings were mostly 1.6 to 3 times too large."}, "notes": ["The gradients are for atoms at rest. Vzz is the tensor's principal value of largest size. A coupling is the size of eQVzz/h, for the isotope's tabulated quadrupole moment Q (Stone, IAEA, INDC(NDS)-0833, 2021). A site's number counts its element's sites in the structure's order."], "caution": "Some of these results are doubtful; see the notes after them.", "values": {"sites": {"Ba": {"Vzz_1e21_V_per_m2": 3.29, "asymmetry": 0.37, "Vzz_axis": "along b", "isotope": "137Ba", "quadrupole_coupling_size_MHz": 18.8, "highest_NQR_line_MHz": 9.6}, "Sr": {"Vzz_1e21_V_per_m2": 3.2, "asymmetry": 0.29, "isotope": "87Sr", "quadrupole_coupling_size_MHz": 23.6, "highest_NQR_line_MHz": 3.9}, "Ca1": {"Vzz_1e21_V_per_m2": -0.17, "asymmetry": 0.2, "isotope": "43Ca", "quadrupole_coupling_size_MHz": 0.172, "highest_NQR_line_MHz": 0.037}, "Ca2": {"Vzz_1e21_V_per_m2": -0.08, "asymmetry": 0.24, "isotope": "43Ca", "quadrupole_coupling_size_MHz": 0.082, "highest_NQR_line_MHz": 0.017}, "Ca3": {"Vzz_1e21_V_per_m2": -0.16, "asymmetry": 0.52, "isotope": "43Ca", "quadrupole_coupling_size_MHz": 0.16, "highest_NQR_line_MHz": 0.033}, "Ca4": {"Vzz_1e21_V_per_m2": 0.2, "asymmetry": 0.17, "isotope": "43Ca", "quadrupole_coupling_size_MHz": 0.2, "highest_NQR_line_MHz": 0.043}, "Ca5": {"Vzz_1e21_V_per_m2": -0.89, "asymmetry": 0.83, "isotope": "43Ca", "quadrupole_coupling_size_MHz": 0.875, "highest_NQR_line_MHz": 0.174}, "Ca6": {"Vzz_1e21_V_per_m2": 0.23, "asymmetry": 0.69, "isotope": "43Ca", "quadrupole_coupling_size_MHz": 0.224, "highest_NQR_line_MHz": 0.046}, "Ca7": {"Vzz_1e21_V_per_m2": -0.11, "asymmetry": 0.99, "isotope": "43Ca", "quadrupole_coupling_size_MHz": 0.108, "highest_NQR_line_MHz": 0.021}}}, "structure": {"cell": {"a": 13.035, "b": 8.002, "c": 13.886}, "sites": [["Ba", "2a", 0, 0, 0], ["Sr", "2a", 0, 0, 0.4997], ["Ca", "2b", 0.5, 0, 0.3318], ["Ca", "2b", 0.5, 0, 0.8311], ["Ca", "4c", 0.2505, 0, 0.6677], ["Ca", "4c", 0.2533, 0, 0.1683], ["Ca", "4d", 0, 0.2503, 0.751], ["Ca", "4e", 0.5, 0.2489, 0.5839], ["Ca", "8f", 0.2577, 0.2488, 0.4151]], "relaxed_in": "r²SCAN", "starting_structure": "a calculated one from the Alexandria database"}, "ground_state": {"method": "r²SCAN", "program": "dft", "energy_above_hull_meV_per_atom": 12, "magnetic_order": "ferromagnetic"}, "notes_on_the_results": {"notes": ["The run for the nuclei lost most of the crystal's weak moments, so its values aren't those of the magnetic state.", "At Sr, Ca1, Ca2, Ca3, Ca4, Ca5, Ca6 and Ca7, a coarser mesh of k-points may change the gradient by up to a quarter, or by 0.04 × 10²¹ V/m² where it is small.", "Where the asymmetry is near 1, Vzz's sign and axis say little.", "The remaining notes are on the crystal's structure and ground state.", "DFT often gives a metal weak moments that the real one lacks, so this one's may not be real."]}, "run_times": {"this_property": ["r²SCAN single point with electric field gradients, 2 runs (16 atoms, spin-polarised): 9.8 min (144 k-points) and 10 min (320 k-points) on 16 vCPUs (AMD EPYC)."]}}